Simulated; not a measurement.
{"formula": "ZnSeO4", "space_group": "Cmcm", "property": "Seebeck coefficient against doping and temperature", "of": {"carriers": "electrons"}, "method": {"name": "Boltzmann equation at a constant relaxation time, on HSE06's bands with spin–orbit coupling, as our own script fitted them to its levels and r²SCAN's", "program": "The DFT code and BoltzTraP2 26.3.1", "known_error": "In our only tests with gaps over 1 eV in r²SCAN, on three oxides and TiCoSb, whose gaps reach 2.2 eV, it fell short of all 14 measured coefficients, typically by a third."}, "notes": ["BoltzTraP2 interpolated the bands from 169 k-points that symmetry leaves distinct, and misses further points near the edges by about 2 meV.", "Each mass is that of one parabolic band with as many electrons and the same conductivity or Seebeck coefficient.", "The values without an axis are for grains of all orientations side by side.", "While one sign of carrier conducts, the coefficient depends on how the relaxation time changes with energy, and not on its length. The second set of values has scattering in proportion to the density of states, which in doped crystals missed measurements by more, nearly always falling short, and sometimes had the wrong sign.", "The highest power factor is sought among the dopings of 10¹⁷ to 10²¹ per cm³ that give the coefficient the carriers' own sign, and leave the Fermi level within 0.5 eV of the gap.", "Doping only moves the Fermi level in the static crystal's bands, which is crude at 10²¹ per cm³. Phonon drag and polarons are left out, and whether the crystal can be so doped or so heated isn't calculated.", "The remaining notes are on the crystal's structure and ground state.", "The gap in r²SCAN is typically 20 to 30% too narrow, by our tests."], "caution": "Some of these results are doubtful; see the notes after them.", "structure": {"cell": {"a": 5.482, "b": 8.143, "c": 6.526}, "sites": [["Zn", "4a", 0, 0, 0], ["Se", "4c", 0, 0.3509, 0.25], ["O", "8f", 0, 0.2437, 0.0391], ["O", "8g", 0.2456, 0.4723, 0.25]], "relaxed_in": "r²SCAN", "starting_structure": "a calculated one from the Open Quantum Materials Database"}, "values": {"net_doping_per_cm3": [1e+18, 1e+19, 1e+20, 1e+21], "seebeck_coefficient_microvolt_per_K": {"300 K": [-373, -185, -55, null], "600 K": [-463, -269, -104, null], "900 K": [-517, -321, -142, null]}, "seebeck_coefficient_with_scattering_by_density_of_states_microvolt_per_K": {"300 K": [-324, -144, -34, null], "600 K": [-414, -222, -69, null], "900 K": [-466, -271, -100, null]}, "seebeck_coefficient_by_axis_microvolt_per_K": {"a": {"300 K": [-373, -186, -56, null], "600 K": [-464, -269, -104, null], "900 K": [-518, -322, -143, null]}, "b": {"300 K": [-373, -185, -55, null], "600 K": [-462, -268, -103, null], "900 K": [-516, -320, -141, null]}, "c": {"300 K": [-372, -185, -55, null], "600 K": [-463, -268, -103, null], "900 K": [-516, -320, -141, null]}}, "conductivity_over_relaxation_time_1e18_per_ohm_m_s": {"300 K": [0.072, 0.71, 6.7, null], "600 K": [0.07, 0.69, 6.6, null], "900 K": [0.068, 0.67, 6.5, null]}, "conductivity_over_relaxation_time_by_axis_1e18_per_ohm_m_s": {"a": {"300 K": [0.088, 0.87, 8.3, null], "600 K": [0.086, 0.85, 8.2, null], "900 K": [0.083, 0.83, 8.1, null]}, "b": {"300 K": [0.068, 0.68, 6.4, null], "600 K": [0.066, 0.66, 6.3, null], "900 K": [0.064, 0.64, 6.1, null]}, "c": {"300 K": [0.059, 0.59, 5.5, null], "600 K": [0.057, 0.57, 5.4, null], "900 K": [0.055, 0.55, 5.3, null]}}, "fermi_level_above_the_conduction_band_bottom_eV": {"300 K": [-0.05, 0.03, 0.19, null], "600 K": [-0.15, -0.02, 0.18, null], "900 K": [-0.27, -0.09, 0.16, null]}, "conductivity_mass_in_electron_masses": {"300 K": [0.39, 0.4, 0.42, null], "600 K": [0.4, 0.41, 0.43, null], "900 K": [0.42, 0.42, 0.43, null]}, "seebeck_mass_in_electron_masses": {"300 K": [0.39, 0.39, 0.4, null], "600 K": [0.39, 0.4, 0.4, null], "900 K": [0.4, 0.4, 0.41, null]}, "highest_power_factor_over_relaxation_time_1e10_W_per_m_K2_s": {"300 K": 2.6, "600 K": 7.3, "900 K": 13}, "doping_at_that_power_factor_per_cm3": {"300 K": 2e+19, "600 K": 6e+19, "900 K": 1e+20}, "seebeck_coefficient_at_that_power_factor_microvolt_per_K": {"300 K": -129, "600 K": -131, "900 K": -135}, "gap_of_these_bands_eV": 4.25}, "ground_state": {"method": "r²SCAN", "program": "dft", "energy_above_hull_meV_per_atom": 0, "magnetic_order": "none"}, "notes_on_the_results": {"notes": ["The bands are r²SCAN's, corrected by a fit to HSE06's own levels at 54 k-points. Near the edges the fit misses a point that is left out of it by about 13 meV, on average.", "The bands have a gap of 4.25 eV, against a gap of 2.88 eV in r²SCAN with spin–orbit coupling.", "Within 0.3 eV of their bottom, the conduction bands have minima at Γ (one valley).", "A null Seebeck coefficient at one doping is where the Fermi level would lie over 0.5 eV beyond the gap, which wasn't calculated."]}, "run_times": {"this_property": ["r²SCAN+SOC single point with band energies, 5 runs (12 atoms, 60 k-points): from 9 s (bands at 33 k-points) to 28 s (bands at 110 k-points) on 16 vCPUs, summing to 69 s.", "r²SCAN+SOC single point with band energies (12 atoms, 60 k-points, bands at 4 k-points): 24 s on 4 vCPUs (Intel Xeon).", "Gaussian-process model of a hybrid's correction to the bands, 4 runs: 1 to 2 s each on 4 vCPUs (AMD EPYC), summing to 7 s.", "HSE06+SOC single point with band energies, 3 runs (12 atoms, 36 k-points, light settings): from 96 s (bands at 18 k-points) to 2.3 min (bands at 12 k-points) on 16 vCPUs (Intel Xeon), summing to 5.9 min.", "BoltzTraP2, band interpolation and Boltzmann transport (12 atoms, 9 bands, 169 irreducible k-points): 5 s on 4 vCPUs (AMD EPYC).", "BoltzTraP2, band interpolation and search for valleys (12 atoms, 9 bands, 169 irreducible k-points): 2 s on 4 vCPUs (AMD EPYC).", "Together these used 1.9 vCPU-hours."]}}